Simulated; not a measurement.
{"formula": "Ba2Pd4InGe3", "space_group": "P-4m2", "property": "electric field gradients and quadrupole couplings", "method": {"name": "r²SCAN", "program": "our DFT code", "known_error": "In our tests on 74 crystals, 83 quadrupole couplings of various elements lay typically 10% from the measured ones, and within 25% four times in five, though small ones can be far off."}, "notes": ["The gradients are for atoms at rest. Vzz is the tensor's principal value of largest size. A coupling is the size of eQVzz/h, for the isotope's tabulated quadrupole moment Q (Stone, IAEA, INDC(NDS)-0833, 2021). A site's number counts its element's sites in the structure's order.", "Spin–orbit coupling is left out, which can move the gradients at and beside In. In our tests it moved some heavy elements' by next to nothing, and Bi's in Bi₂Se₃ by over half."], "caution": "Some of these results are doubtful; see the notes after them.", "structure": {"cell": {"a": 4.54, "c": 10.582}, "sites": [["Ba", "2g", 0, 0.5, 0.245], ["Pd", "1a", 0, 0, 0], ["Pd", "1b", 0.5, 0.5, 0], ["Pd", "2g", 0, 0.5, 0.6398], ["In", "1c", 0.5, 0.5, 0.5], ["Ge", "1d", 0, 0, 0.5], ["Ge", "2g", 0, 0.5, 0.8872]], "relaxed_in": "r²SCAN", "starting_structure": "a calculated one from the Alexandria database"}, "values": {"sites": {"Ba": {"Vzz_1e21_V_per_m2": -1.82, "asymmetry": 0.28, "isotope": "137Ba", "quadrupole_coupling_size_MHz": 10.4, "highest_NQR_line_MHz": 5.25}, "Pd1": {"Vzz_1e21_V_per_m2": 6.81, "asymmetry": 0.0, "isotope": "105Pd", "quadrupole_coupling_size_MHz": 109, "highest_NQR_line_MHz": 32.6}, "Pd2": {"Vzz_1e21_V_per_m2": 6.69, "asymmetry": 0.0, "isotope": "105Pd", "quadrupole_coupling_size_MHz": 107, "highest_NQR_line_MHz": 32.0}, "Pd3": {"Vzz_1e21_V_per_m2": 6.89, "asymmetry": 0.2, "isotope": "105Pd", "quadrupole_coupling_size_MHz": 110, "highest_NQR_line_MHz": 32.7}, "In": {"Vzz_1e21_V_per_m2": -1.76, "asymmetry": 0.0, "Vzz_axis": "along c", "isotope": "115In", "quadrupole_coupling_size_MHz": 32.8, "highest_NQR_line_MHz": 5.47}, "Ge1": {"Vzz_1e21_V_per_m2": -7.83, "asymmetry": 0.0, "isotope": "73Ge", "quadrupole_coupling_size_MHz": 37.1, "highest_NQR_line_MHz": 6.18}, "Ge2": {"Vzz_1e21_V_per_m2": -1.51, "asymmetry": 0.28, "isotope": "73Ge", "quadrupole_coupling_size_MHz": 7.17, "highest_NQR_line_MHz": 1.19}}}, "ground_state": {"method": "r²SCAN", "program": "our DFT code", "energy_above_hull_meV_per_atom": 47, "magnetic_order": "none"}, "notes_on_the_results": {"notes": ["At In, a coarser mesh of k-points changes the gradient by 6%.", "By Löwdin's projections, In's p orbital along the axis of Vzz holds 0.65 electrons, and the two across it 0.62 each on average. These counts move charge from anions to cations, so they compare only between sites with like neighbours, and to about 0.03 electron. In our tests an imbalance of under 0.2 electron followed the gradient poorly.", "The gradient at Pd1, Pd2 and Pd3 is what is left of large parts that cancel. In our repeats of gradients over 0.3 × 10²¹ V/m² that passed our other checks, our DFT code's and VASP's sizes differed by over a quarter at 3 of 36 sites of Pd and 12 of 55 of Pt.", "At Ba, Pd1, Pd2, Pd3, Ge1 and Ge2, a coarser mesh of k-points may change the gradient by up to a quarter, or by 0.04 × 10²¹ V/m² where it is small."]}, "run_times": {"this_property": ["Our DFT code, r²SCAN single point with electric field gradients (10 atoms, 1,800 k-points): 31 s on 16 vCPUs (AMD EPYC).", "Our DFT code, r²SCAN single point with electric field gradients (10 atoms, 800 k-points): 73 s on 4 vCPUs (AMD EPYC).", "Our DFT code, r²SCAN single point (10 atoms, 384 k-points): 47 s on 4 vCPUs (AMD EPYC).", "Together these used 16 vCPU-minutes."]}}